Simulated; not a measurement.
{"formula": "Cd2FeNpO6", "space_group": "P-1", "property": "relaxed structure and formation energy", "method": {"name": "r²SCAN+U (U = 2.5 eV on Fe)", "program": "dft", "known_error": "On oxides and halides with a U in our tests, it missed measured formation enthalpies by 0.03 eV per atom and volumes by 1% on average."}, "notes": ["The values with spin–orbit coupling rest on a further run, with no atom moved and the spins started along c. All the others leave it out. With Pa to Cm we haven't tested the coupling's effect on the formation energy against measurement, and it can differ much between functionals and between programs.", "The hull is built from a list of measured and predicted phases of these elements, in the same method. Most of those were relaxed by a learned potential and then loosely by DFT, which in a few left the potential's cell as it was.", "The energies of the metals with a U, and of O₂, F₂ and Cl₂, each have a shift that is fitted to measured formation enthalpies.", "A label such as O1 counts that element's sites, in the structure's order.", "The formation energy is relative to hcp Cd, Fe's fitted energy, α-Np and O₂'s fitted energy.", "Our list of phases has no other structure of this formula, so none was compared.", "A partly filled 5f shell has several states in r²SCAN, and a calculation can end in one that is up to 0.1 eV per atom above the lowest, with another gap and another ranking of the magnetic orders.", "The moments on neptunium are the spins alone, without the orbital moment, which opposes the spin and is usually as large or larger. The real moments on neptunium, and their order, may be quite different, or they may vanish.", "Neptunium has no stable isotope, so this crystal is radioactive.", "r²SCAN+U can choose the wrong magnetic order, or give one to a crystal that really has none."], "caution": "Some of these results are doubtful; see the notes after them.", "structure": {"cell": {"a": 5.524, "b": 5.573, "c": 5.763, "alpha": 90.89, "beta": 118.45, "gamma": 119.06}, "sites": [["Cd", "2i", 0.4598, 0.7338, 0.1826], ["Fe", "1a", 0, 0, 0], ["Np", "1g", 0, 0.5, 0.5], ["O", "2i", 0.1023, 0.7349, 0.2498], ["O", "2i", 0.1211, 0.8606, 0.7674], ["O", "2i", 0.4882, 0.6301, 0.7571]], "relaxed_in": "r²SCAN+U (U = 2.5 eV on Fe)", "before_relaxation": {"source": "a calculated one from the Alexandria database", "space_group": "P-1", "cell": {"a": 5.6, "b": 5.64, "c": 5.841, "alpha": 90.82, "beta": 118.46, "gamma": 119.17}, "sites": [["Cd", "2i", 0.4574, 0.7321, 0.1802], ["Fe", "1a", 0, 0, 0], ["Np", "1g", 0, 0.5, 0.5], ["O", "2i", 0.1022, 0.7334, 0.2508], ["O", "2i", 0.1206, 0.8586, 0.7638], ["O", "2i", 0.4854, 0.6292, 0.7549]]}}, "values": {"formation_energy_eV_per_atom": -2.1, "energy_above_hull_meV_per_atom": 68, "band_gap_eV": 0.75, "gap_is_direct": false, "least_direct_gap_eV": 1.1, "density_g_per_cm3": 7.89, "volume_Å3_per_atom": 12.91, "magnetic_order": "ferromagnetic", "kind_of_order_is_decided_in_this_method": true, "net_moment_μB_per_formula_unit": 5.0, "formation_energy_with_spin_orbit_eV_per_atom": -2.127, "band_gap_with_spin_orbit_eV": 0.69, "dimensions_of_bonding": 3, "is_polar": false, "nearest_neighbours_Å": {"Fe–O": 2.04, "Np–O": 2.06, "Cd–O": 2.19}, "neighbours": {"Cd": "6 O (3 at 2.19 and 3 at 2.60 to 2.69 Å)", "Fe": "6 O (2 at 2.04 and 4 at 2.16 Å) [FeO₆ octahedron, angles 86 to 94°]", "Np": "6 O (4 at 2.06 and 2 at 2.12 Å) [NpO₆ octahedron]", "O1": "1 Np at 2.06 Å, 1 Fe at 2.16 Å and 2 Cd at 2.19 and 2.69 Å", "O2": "1 Fe at 2.04 Å, 1 Np at 2.12 Å and 2 Cd at 2.19 and 2.61 Å", "O3": "1 Np at 2.06 Å, 1 Fe at 2.16 Å and 2 Cd at 2.19 and 2.60 Å"}, "shortest_distances_of_other_pairs_Å": {"Cd–Np": 3.28, "Cd–Fe": 3.31, "Cd–Cd": 3.64, "Fe–Np": 3.98}, "lowest_mixture_of_other_formulas": [{"formula": "Cd3NpO6", "space_group": "P2_1/c", "share_of_atoms": 0.5, "formation_energy_eV_per_atom": -2.082, "structure_is_by_analogy": true}, {"formula": "Fe2O3", "space_group": "R-3c", "share_of_atoms": 0.25, "formation_energy_eV_per_atom": -1.703, "structure_is_from": "the Materials Project"}, {"formula": "NpO2", "space_group": "Fm-3m", "share_of_atoms": 0.15, "formation_energy_eV_per_atom": -3.787, "structure_is_from": "the Materials Project"}, {"formula": "CdO", "space_group": "Fm-3m", "share_of_atoms": 0.1, "formation_energy_eV_per_atom": -1.331, "structure_is_from": "the Materials Project"}], "energy_above_that_mixture_meV_per_atom": 68}, "notes_on_the_results": {"notes": ["DFT reaches this structure both by itself and after a learned potential has taken the relaxation's first steps. No distortion of lower symmetry was looked for, except any that an order of spins or orbitals brings, so the crystal may be unstable against one.", "Through its 6 O, Cd shares a face with 1 Np, edges with 3 Cd and 3 Fe, and corners with 3 Np. Through its 6 O, Fe shares edges with 6 Cd, and corners with 6 Np. Through its 6 O, Np shares faces with 2 Cd, and corners with 6 Cd and 6 Fe.", "Occupations of the d shells' natural orbitals, out of 1 for each spin, with U = 2.5 eV on Fe: Fe, majority 1.00 × 2, 0.99, 0.97 × 2 and minority 0.96, 0.14, 0.08, 0.04 × 2.", "The electrons with a U may settle in several states, and this is the lowest that a search found in this cell.", "The band gap runs from the top of the valence bands at the zone-boundary point k = (0.5, 0, 0) in the minority spin to the bottom of the conduction bands at the zone-boundary point k = (0, 0, 0.5) in the other. The least direct gap within one spin lies at the zone-boundary point k = (0.5, 0, 0). r²SCAN puts the filled 5f levels of neptunium too high and the empty ones too low, so the real gap may be much wider than r²SCAN's, as it was by 1.5 to 2 eV in our tests of three dioxides. Here k is in the reciprocal axes of the conventional cell."]}, "run_times": {"relaxation_and_ground_state": ["The learned potential PET-OMat, first guess at the structure, which DFT may not use (10 atoms): 8 s on 4 vCPUs (AMD EPYC).", "r²SCAN+U single point, 14 runs (10 atoms): from 22 s (5×5×5 k-mesh, light settings) to 2.3 min (80 k-points, spin-polarised) on 4 vCPUs (Intel Xeon), summing to 15 min.", "r²SCAN+U single point, 20 runs (spin-polarised): from 15 s (10 atoms, 5×5×5 k-mesh, light settings) to 2.6 min (20 atoms, 150 k-points) on 16 vCPUs, summing to 15 min.", "r²SCAN+U search for the lowest filling of the orbitals, 3 runs (10 atoms, 3×3×3 k-mesh, spin-polarised, light settings): 43 s to 3.1 min each on 4 vCPUs (Intel Xeon), summing to 6.0 min.", "r²SCAN+U relaxation, 4 runs (spin-polarised): from 75 s (10 atoms, 4×4×4 k-mesh, 5 steps) to 4.0 min (10 atoms, 168 k-points, 14 steps) on 16 vCPUs, summing to 10 min.", "r²SCAN+U single point with band energies, 4 runs (10 atoms, spin-polarised): from 19 s (5×5×5 k-mesh, bands at 20 k-points) to 69 s (7×7×7 k-mesh, bands at 488 k-points) on 16 vCPUs (Intel Xeon), summing to 3.0 min.", "r²SCAN+U+SOC single point with band energies (10 atoms, 5×5×5 k-mesh, bands at 20 k-points): 2.3 min on 16 vCPUs (Intel Xeon).", "Together these used 9.4 vCPU-hours."]}}